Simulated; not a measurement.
{"formula": "KEuPS4", "space_group": "Pnma", "property": "relaxed structure and formation energy", "method": {"name": "r²SCAN+rVV10", "program": "dft", "known_error": "On compounds with a large volume per atom in our tests, it missed measured formation enthalpies by 0.06 eV per atom and volumes by 1.7% on average. Its competing phases and elements may have used any of our builds. Put on one zero, their energies agreed within 0.13 meV per atom in nine of ten, but about one magnetic run in fifty ended in another state."}, "notes": ["A learned potential took the relaxation's first steps, and DFT finished it. No distortion of lower symmetry was looked for, except any that an order of spins or orbitals brings, so the crystal may be unstable against one.", "The hull is built from a list of measured and predicted phases of these elements, in the same method. Most of those were relaxed by a learned potential and then loosely by DFT, which in a few left the potential's cell as it was.", "A label such as S1 counts that element's sites, in the structure's order.", "Our list of phases has no other structure of this formula, so none was compared.", "r²SCAN can make the volume of a compound of divalent Eu 5% too small.", "r²SCAN+rVV10 can choose the wrong magnetic order, or give one to a crystal that really has none."], "caution": "Some of these results are doubtful; see the notes after them.", "values": {"formation_energy_eV_per_atom": -1.352, "energy_above_hull_meV_per_atom": 0, "cohesive_energy_eV_per_atom": 4.09, "band_gap_eV": 0.46, "gap_is_direct": false, "least_direct_gap_eV": 0.48, "density_g_per_cm3": 3.31, "volume_Å3_per_atom": 25.11, "magnetic_order": "ferromagnetic", "kind_of_order_is_decided_in_this_method": false, "net_moment_μB_per_formula_unit": 7.0, "dimensions_of_bonding": 3, "is_polar": false, "nearest_neighbours_Å": {"P–S": 2.03, "Eu–S": 2.94, "K–S": 3.32}, "neighbours": {"K": "8 S (5 at 3.32, 2 at 3.39 and 1 at 3.48 Å) [1 more S at 4.10 Å]", "Eu": "8 S (6 at 2.94 to 3.04 and 2 at 3.41 Å) [1 more S at 3.62 Å]", "P": "4 S (1 at 2.03, 2 at 2.05 and 1 at 2.06 Å)", "S1": "1 P at 2.06 Å, 3 Eu (1 at 2.98 and 2 at 3.41 Å) and 1 K at 3.32 Å", "S2": "1 P at 2.03 Å, 1 Eu at 2.94 Å and 3 K (2 at 3.39 and 1 at 3.48 Å)", "S3": "1 P at 2.05 Å, 2 Eu at 2.98 and 3.04 Å and 2 K at 3.32 Å"}, "shortest_distances_of_other_pairs_Å": {"Eu–P": 3.37, "K–P": 3.71}, "lowest_mixture_of_other_formulas": [{"formula": "K3EuP2S8", "space_group": "P2_1", "share_of_atoms": 0.4, "formation_energy_eV_per_atom": -1.177, "structure_is_by_analogy": true}, {"formula": "EuPS3", "space_group": "P2_1/c", "share_of_atoms": 0.286, "formation_energy_eV_per_atom": -1.31, "structure_is_from": "the Materials Project"}, {"formula": "K4EuP2S8", "space_group": "Ibam", "share_of_atoms": 0.214, "formation_energy_eV_per_atom": -1.275, "structure_is_from": "the Materials Project"}, {"formula": "Eu3S4", "space_group": "I-43d", "share_of_atoms": 0.1, "formation_energy_eV_per_atom": -2.247, "structure_is_from": "the Materials Project"}], "energy_above_that_mixture_meV_per_atom": -10}, "measured": ["Measured at 168 K: a = 16.782 Å, b = 6.614 Å and c = 6.514 Å (Evenson and Dorhout, Inorganic Chemistry, 2001; COD 4319727). The relaxed volume is 2.7% smaller. In the measured cell, the relaxed fractional coordinates put every atom within 0.04 Å of its measured place.", "Measured: volume 25.82 Å³/atom (168 K, diffraction)."], "structure": {"cell": {"a": 16.644, "b": 6.581, "c": 6.42}, "sites": [["K", "4c", 0.2115, 0.25, 0.0181], ["Eu", "4c", 0.4782, 0.25, 0.205], ["P", "4c", 0.4022, 0.25, 0.719], ["S", "4c", 0.0232, 0.25, 0.8465], ["S", "4c", 0.3319, 0.25, 0.4606], ["S", "8d", 0.1212, 0.5012, 0.4002]], "relaxed_in": "r²SCAN+rVV10", "before_relaxation": {"source": "a measured one from the Crystallography Open Database", "space_group": "Pnma", "cell": {"a": 16.782, "b": 6.614, "c": 6.514}, "sites": [["K", "4c", 0.2117, 0.25, 0.0185], ["Eu", "4c", 0.478, 0.25, 0.2081], ["P", "4c", 0.402, 0.25, 0.7214], ["S", "4c", 0.0215, 0.25, 0.8438], ["S", "4c", 0.3324, 0.25, 0.4662], ["S", "8d", 0.1214, 0.5027, 0.3987]]}}, "notes_on_the_results": {"notes": ["Through its 8 S, Eu shares edges with 4 Eu and 4 P, and corners with 2 Eu. Through its 4 S, P shares edges with 4 Eu. That count leaves out K.", "The formation energy is relative to bcc K, distorted bcc Eu (antiferromagnetic in r²SCAN+rVV10), black P (measured enthalpies usually start from red P or else from white P, which lies higher) and orthorhombic S₈.", "The magnetic order is undecided, since the lowest states are too close to rank with confidence.", "The band gap is indirect, from Γ to the zone-boundary point k = (0.5, 0, 0.5). Both edges of the gap belong to the majority spin. The least direct gap within one spin lies at the zone-boundary point k = (0.5, 0, 0.5). r²SCAN puts europium's filled 4f states too high, so the real gap may be much wider than r²SCAN's. Here k is in the reciprocal axes of the conventional cell."]}, "run_times": {"relaxation_and_ground_state": ["The learned potential PET-OMat, first guess at the structure, which DFT may not use (28 atoms): 10 s on 4 vCPUs (AMD EPYC).", "r²SCAN+rVV10 single point, 23 runs (spin-polarised): from 14 s (28 atoms, 18 k-points) to 53 s (28 atoms, 60 k-points) on 16 vCPUs (AMD EPYC), summing to 12 min.", "r²SCAN+rVV10 relaxation (28 atoms, 32 k-points, spin-polarised, 7 steps): 53 s on 16 vCPUs (AMD EPYC).", "r²SCAN+rVV10 single point with band energies, 3 runs (28 atoms, 60 k-points, spin-polarised): from 34 s (bands at 26 k-points) to 1.8 min (bands at 72 k-points) on 16 vCPUs (AMD EPYC), summing to 3.0 min.", "Together these used 4.2 vCPU-hours."]}}